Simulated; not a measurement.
{"formula": "Y2HfPt2", "space_group": "P4/mbm", "property": "relaxed structure and formation energy", "method": {"name": "r²SCAN", "program": "our DFT code", "known_error": "On alloys and other crystals with few anions or none in our tests, it missed measured formation enthalpies by 0.05 eV per atom and volumes by 1.5% on average. Its competing phases and elements may have used any of our builds. Put on one zero, their energies agreed within 0.13 meV per atom in nine of ten, but about one magnetic run in fifty ended in another state."}, "notes": ["A learned potential took the relaxation's first steps, and DFT finished it. No distortion of lower symmetry was looked for, except any that an order of spins or orbitals brings, so the crystal may be unstable against one.", "The values with spin–orbit coupling rest on a further run, with no atom moved. All the others leave it out. In our tests on six compounds, our DFT code and VASP differed by 0.01 eV per atom on average in the coupling's effect on the formation energy.", "The hull is built from a list of measured and predicted phases of these elements, in the same method. Most of those were relaxed by a learned potential and then loosely by DFT, which in a few left the potential's cell as it was.", "In our tests the cohesive energies of 22 transition metals missed by 0.4 eV per atom on average, and a compound carries its elements' errors in proportion.", "The states at the Fermi level are averaged over about 0.1 eV.", "The formation energy is relative to hcp Y (ferromagnetic in r²SCAN, unlike the real metal; the moments lower that metal by about 40 meV per Y atom), hcp Hf and fcc Pt.", "Our list of phases has no other structure of this formula, so none was compared."], "structure": {"cell": {"a": 7, "c": 4.585}, "sites": [["Y", "4g", 0.17, 0.67, 0], ["Hf", "2b", 0, 0, 0.5], ["Pt", "4h", 0.3597, 0.8597, 0.5]], "relaxed_in": "r²SCAN", "before_relaxation": {"source": "a calculated one from the Alexandria database", "space_group": "P4/mbm", "cell": {"a": 7.038, "c": 4.581}, "sites": [["Y", "4g", 0.1701, 0.6701, 0], ["Hf", "2b", 0, 0, 0.5], ["Pt", "4h", 0.3594, 0.8594, 0.5]]}}, "values": {"formation_energy_eV_per_atom": -1.028, "energy_above_hull_meV_per_atom": 97, "cohesive_energy_eV_per_atom": 6.22, "band_gap_eV": 0.0, "states_at_fermi_level_per_eV_per_atom": 0.8, "unenhanced_sommerfeld_coefficient_mJ_per_K2_per_mol_of_atoms": 1.88, "density_g_per_cm3": 11.03, "volume_Å3_per_atom": 22.47, "magnetic_order": "none", "formation_energy_with_spin_orbit_eV_per_atom": -1.018, "band_gap_with_spin_orbit_eV": 0.0, "states_at_fermi_level_with_spin_orbit_per_eV_per_atom": 0.78, "dimensions_of_bonding": 3, "is_polar": false, "nearest_neighbours_Å": {"Hf–Pt": 2.7, "Y–Pt": 2.96}, "neighbours": {"Y": "6 Pt (2 at 2.96 and 4 at 3.17 Å), 5 Y (1 at 3.37 and 4 at 3.68 Å) and 4 Hf at 3.47 Å", "Hf": "4 Pt at 2.70 Å and 8 Y at 3.47 Å [cuboctahedron]", "Pt": "2 Hf at 2.70 Å, 1 Pt at 2.78 Å and 6 Y (2 at 2.96 and 4 at 3.17 Å)"}, "lowest_mixture_of_other_formulas": [{"formula": "YHfPt", "space_group": "Pnma", "share_of_atoms": 0.6, "formation_energy_eV_per_atom": -0.974, "structure_is_by_analogy": true}, {"formula": "YPt", "space_group": "Pnma", "share_of_atoms": 0.4, "formation_energy_eV_per_atom": -1.351, "structure_is_from": "the Materials Project"}], "energy_above_that_mixture_meV_per_atom": 97}, "notes_on_the_results": {"notes": ["No lower state came from starting with parallel or opposed spins."]}, "run_times": {"relaxation_and_ground_state": ["The learned potential PET-MAD, first guess at the structure, which DFT may not use (10 atoms): 10 s on 4 vCPUs (AMD EPYC).", "Our DFT code, r²SCAN single point, 10 runs: from 6 s (10 atoms, 144 k-points, light settings) to 39 s (20 atoms, 72 k-points, spin-polarised, light settings) on 4 vCPUs, summing to 3.3 min.", "Our DFT code, r²SCAN single point (20 atoms, 72 k-points, spin-polarised, light settings): 10 s on 16 vCPUs (AMD EPYC).", "Our DFT code, r²SCAN relaxation (10 atoms, 160 k-points, 5 steps): 18 s on 4 vCPUs (Intel Xeon).", "Our DFT code, r²SCAN relaxation (10 atoms, 384 k-points, 4 steps): 14 s on 16 vCPUs (Intel Xeon).", "Our DFT code, r²SCAN single point with band energies (10 atoms, 192 k-points, bands at 118 k-points): 11 s on 16 vCPUs (Intel Xeon).", "Our DFT code, r²SCAN single point with density of states (10 atoms, 108 k-points, 864-point k-mesh for the density of states): 23 s on 4 vCPUs (Intel Xeon).", "Our DFT code, r²SCAN+SOC single point with density of states (10 atoms, 108 k-points, 864-point k-mesh for the density of states): 40 s on 16 vCPUs (Intel Xeon).", "Together these used 37 vCPU-minutes."]}}